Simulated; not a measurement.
{"formula": "BaAgAlF6", "space_group": "P312", "property": "band gap under pressure", "method": {"name": "r²SCAN, from cells of slightly less and more volume with the shape and atoms relaxed, at 0 K", "program": "dft", "known_error": "In our tests of r²SCAN on nine mostly stiff crystals without moments, the gap's dE/d ln V was on average 1.0 eV from the measured one and its dE/dP 7 meV per GPa, though a soft crystal's error per GPa can be many times that."}, "notes": ["The remaining notes are on the crystal's structure and ground state.", "r²SCAN puts Cu's and Ag's filled d levels too high, so such a compound's gap is typically 1 to 2 eV too narrow, and can close."], "caution": "Some of these results are doubtful; see the notes after them.", "structure": {"cell": {"a": 5.731, "c": 5.139}, "sites": [["Ag", "1a", 0, 0, 0], ["Ba", "1d", "1/3", "2/3", 0.5], ["Al", "1e", "2/3", "1/3", 0], ["F", "6l", 0.4097, 0.0717, 0.7964]], "relaxed_in": "r²SCAN", "starting_structure": "a calculated one from the Alexandria database"}, "values": {"gap_slope_with_pressure_meV_per_GPa": 8.2, "gap_slope_with_log_volume_eV": -0.44, "least_direct_gap_slope_with_log_volume_eV": -0.59, "hydrostatic_bulk_modulus_GPa": 53.7}, "ground_state": {"method": "r²SCAN", "program": "dft", "energy_above_hull_meV_per_atom": 62, "band_gap_eV": 3.55, "magnetic_order": "none"}, "notes_on_the_results": {"notes": ["With 2% less and more volume (steps of 0.02 in ln V), and the shape and atoms relaxed, the pressure changes by +1.10 and −1.04 GPa, which is a bulk modulus of 53.7 GPa. Each 1% of volume changes a by 0.14% and c by 0.72%.", "The r²SCAN gap changes by +8 meV when squeezed and by −9 meV when stretched, so dE/d ln V is −0.44 eV and dE/dP is 8.2 meV per GPa.", "The least direct gap changes by +11 meV when squeezed and by −12 meV when stretched, so its dE/d ln V is −0.59 eV and its dE/dP is 11.0 meV per GPa.", "A slope of under 1 eV in the volume is within the method's error, so even its sign is unsure."]}, "run_times": {"this_property": ["r²SCAN relaxation in a fixed cell, 7 runs (9 atoms, 324 k-points): from 7 s (1 step) to 15 s (3 steps) on 16 vCPUs (AMD EPYC), summing to 78 s.", "r²SCAN single point with band energies, 3 runs (9 atoms, 80 k-points, bands at 39 k-points): 10 to 14 s each on 4 vCPUs (AMD EPYC), summing to 35 s.", "Together these used 23 vCPU-minutes."]}}